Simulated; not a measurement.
{"formula": "MnInF3", "space_group": "Pm-3m", "property": "relaxed structure and formation energy", "method": {"name": "r²SCAN+U (U = 1.7 eV on Mn)", "program": "dft", "known_error": "On oxides and halides with a U in our tests, it missed measured formation enthalpies by 0.03 eV per atom and volumes by 1% on average. Its competing phases and elements may have used any of our builds. Put on one zero, their energies agreed within 0.13 meV per atom in nine of ten, but about one magnetic run in fifty ended in another state."}, "notes": ["A learned potential took the relaxation's first steps, and DFT finished it. No distortion of lower symmetry was looked for, except any that an order of spins or orbitals brings, so the crystal may be unstable against one.", "The hull is built from a list of measured and predicted phases of these elements, in the same method. Most of those were relaxed by a learned potential and then loosely by DFT, which in a few left the potential's cell as it was.", "The energies of the metals with a U, and of O₂, F₂ and Cl₂, each have a shift that is fitted to measured formation enthalpies.", "In our tests on fluorides of Cr and Co, the method favoured the metal's higher valence by about 0.2 eV per metal atom, which bears on the energy above the hull.", "The formation energy is relative to Mn's fitted energy, tetragonal In and F₂'s fitted energy.", "Its gap is called direct or indirect in the zone of the magnetic cell, which is twice as large as the crystal's primitive cell and folds its bands.", "In our tests on five chlorides and bromides, the gap in r²SCAN with a U was up to 1.5 eV too narrow. We have tested no fluoride, whose gap may be several eV too narrow.", "r²SCAN+U can choose the wrong magnetic order, or give one to a crystal that really has none."], "structure": {"cell": {"a": 4.24}, "sites": [["Mn", "1a", 0, 0, 0], ["In", "1b", 0.5, 0.5, 0.5], ["F", "3d", 0.5, 0, 0]], "relaxed_in": "r²SCAN+U (U = 1.7 eV on Mn)", "before_relaxation": {"source": "a calculated one from the Materials Project", "space_group": "Pm-3m", "cell": {"a": 4.311}, "sites": [["Mn", "1a", 0, 0, 0], ["In", "1b", 0.5, 0.5, 0.5], ["F", "3d", 0.5, 0, 0]]}}, "values": {"formation_energy_eV_per_atom": -2.465, "energy_above_hull_meV_per_atom": 60, "band_gap_eV": 3.25, "gap_is_direct": false, "least_direct_gap_eV": 3.33, "density_g_per_cm3": 4.94, "volume_Å3_per_atom": 15.24, "magnetic_order": "antiferromagnetic", "kind_of_order_is_decided_in_this_method": true, "net_moment_μB_per_formula_unit": 0.0, "dimensions_of_bonding": 3, "is_polar": false, "nearest_neighbours_Å": {"Mn–F": 2.12, "In–F": 3.0}, "neighbours": {"Mn": "6 F at 2.12 Å [MnF₆ octahedron]", "In": "12 F at 3.00 Å [InF₁₂ cuboctahedron]", "F": "2 Mn at 2.12 Å (180° apart) and 4 In at 3.00 Å"}, "shortest_distances_of_other_pairs_Å": {"Mn–In": 3.67}, "lowest_mixture_of_other_formulas": [{"formula": "MnF2", "space_group": "P4_2/mnm", "share_of_atoms": 0.6, "formation_energy_eV_per_atom": -2.953, "structure_is_from": "the Materials Project"}, {"formula": "InF2", "space_group": "C2/c", "share_of_atoms": 0.3, "formation_energy_eV_per_atom": -2.512, "structure_is_from": "Alexandria"}, {"formula": "In", "share_of_atoms": 0.1}], "energy_above_that_mixture_meV_per_atom": 60}, "notes_on_the_results": {"notes": ["Through its 6 F, Mn shares faces with 8 In, and corners with 6 Mn (Mn–F–Mn 180°). Through its 12 F, In shares faces with 8 Mn and 6 In, and corners with 12 In.", "Another structure of this formula, one from the Materials Project in space group R3m, lies 7 meV per atom below the crystal. That structure has a formation energy of −2.472 eV per atom and 15.4 Å³ per atom, and is listed with 5 atoms in its primitive cell. On its own mesh of k-points, that structure's gap is 3.2 eV in r²SCAN+U (a full calculation may find another magnetic order, and a gap that differs by about 1 eV).", "Occupations of the d shells' natural orbitals, out of 1 for each spin, with U = 1.7 eV on Mn: Mn, majority 1.00 × 3, 0.99 × 2 and minority 0.07 × 2, 0.02 × 3."]}, "run_times": {"relaxation_and_ground_state": ["r²SCAN+U single point, 6 runs (spin-polarised): from 2 s (5 atoms, 108 k-points) to 9 s (10 atoms, 4×4×4 k-mesh, light settings) on 4 vCPUs, summing to 27 s.", "r²SCAN+U relaxation, 3 runs (spin-polarised): from 4 s (5 atoms, 500 k-points, 2 steps) to 7 s (10 atoms, 6×6×6 k-mesh, 4 steps) on 4 vCPUs (Intel Xeon 6975P-C), summing to 16 s.", "r²SCAN+U single point with band energies (10 atoms, 6×6×6 k-mesh, bands at 32 k-points, spin-polarised): 5 s on 4 vCPUs (AMD EPYC 9R45).", "r²SCAN+U single point with band energies (10 atoms, 6×6×6 k-mesh, bands at 21 k-points, spin-polarised): 4 s on 16 vCPUs (AMD EPYC).", "r²SCAN+U single point with band energies (10 atoms, 6×6×6 k-mesh, bands at 11 k-points, spin-polarised): 3 s on one H100 GPU.", "Together these used 4.3 vCPU-minutes and 3 s of an H100."]}}